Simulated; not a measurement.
{"formula": "MgIn5S8", "space_group": "F-43m", "property": "relaxed structure and formation energy", "method": {"name": "r²SCAN", "program": "dft", "known_error": "On compounds other than oxides and halides in our tests, it missed measured formation enthalpies by 0.06 eV per atom and volumes by 1.6% on average. Its competing phases and elements may have used any of our builds. Put on one zero, their energies agreed within 0.13 meV per atom in nine of ten, but about one magnetic run in fifty ended in another state."}, "notes": ["A learned potential took the relaxation's first steps, and DFT finished it. No distortion of lower symmetry was looked for, except any that an order of spins or orbitals brings, so the crystal may be unstable against one.", "The hull is built from a list of measured and predicted phases of these elements, in the same method. Most of those were relaxed by a learned potential and then loosely by DFT, which in a few left the potential's cell as it was.", "The states at the Fermi level are averaged over about 0.1 eV.", "A label such as In1 counts that element's sites, in the structure's order.", "The formation energy is relative to hcp Mg, tetragonal In and orthorhombic S₈.", "Our list of phases has no other structure of this formula, so none was compared."], "values": {"formation_energy_eV_per_atom": -0.859, "energy_above_hull_meV_per_atom": 39, "cohesive_energy_eV_per_atom": 3.53, "band_gap_eV": 0.0, "states_at_fermi_level_per_eV_per_atom": 0.2, "unenhanced_sommerfeld_coefficient_mJ_per_K2_per_mol_of_atoms": 0.47, "density_g_per_cm3": 4.37, "volume_Å3_per_atom": 23.21, "magnetic_order": "none", "dimensions_of_bonding": 3, "is_polar": false, "nearest_neighbours_Å": {"Mg–S": 2.48, "In–S": 2.53}, "neighbours": {"Mg": "4 S at 2.48 Å [MgS₄ tetrahedron]", "In1": "4 S at 2.53 Å [InS₄ tetrahedron]", "In2": "6 S (3 at 2.64 and 3 at 2.66 Å) [InS₆ octahedron, angles 85 to 94°]", "S1": "4 In (1 at 2.53 and 3 at 2.66 Å)", "S2": "1 Mg at 2.48 Å and 3 In at 2.64 Å"}, "shortest_distances_of_other_pairs_Å": {"In–In": 3.79}, "lowest_mixture_of_other_formulas": [{"formula": "MgIn2S4", "space_group": "Fd-3m", "share_of_atoms": 0.5, "formation_energy_eV_per_atom": -1.046, "structure_is_from": "the Materials Project"}, {"formula": "In2S3", "space_group": "I4_1/amd", "share_of_atoms": 0.357, "formation_energy_eV_per_atom": -0.767, "structure_is_from": "the Materials Project"}, {"formula": "InS", "space_group": "P6_3/mmc", "share_of_atoms": 0.143, "formation_energy_eV_per_atom": -0.707, "structure_is_by_analogy": true}], "energy_above_that_mixture_meV_per_atom": 39}, "structure": {"cell": {"a": 10.914}, "sites": [["Mg", "4a", 0, 0, 0], ["In", "4c", 0.25, 0.25, 0.25], ["In", "16e", 0.6272, 0.6272, 0.6272], ["S", "16e", 0.3837, 0.3837, 0.3837], ["S", "16e", 0.8686, 0.8686, 0.8686]], "relaxed_in": "r²SCAN", "before_relaxation": {"source": "a calculated one from the Alexandria database", "space_group": "F-43m", "cell": {"a": 11.016}, "sites": [["Mg", "4a", 0, 0, 0], ["In", "4c", 0.25, 0.25, 0.25], ["In", "16e", 0.6271, 0.6271, 0.6271], ["S", "16e", 0.3842, 0.3842, 0.3842], ["S", "16e", 0.8685, 0.8685, 0.8685]]}}, "notes_on_the_results": {"notes": ["Through its 4 S, Mg shares corners with 12 In. Through its 4 S, In1 shares corners with 12 In (In–S–In 122°). Through its 6 S, In2 shares edges with 6 In, and corners with 3 Mg and 3 In (In–S–In 122°).", "The InS in the mixture lies 5 meV per atom below a measured form, which is in space group Pnnm (COD 1540925).", "The relaxed crystal is itself among the listed phases, one from Alexandria.", "No moments survive from a start with parallel spins.", "Its Fermi level lies about 1.4 eV above a gap of about 1.2 eV, with 1 electron between them for every 14 atoms."]}, "run_times": {"relaxation_and_ground_state": ["The learned potential PET-MAD, first guess at the structure, which DFT may not use (14 atoms): 16 s on 4 vCPUs (AMD EPYC).", "r²SCAN single point, 4 runs (14 atoms): from 6 s (5×5×5 k-mesh, light settings) to 25 s (5×5×5 k-mesh, spin-polarised, light settings) on 4 vCPUs, summing to 52 s.", "r²SCAN relaxation (14 atoms, 5×5×5 k-mesh, 4 steps): 5 s on 16 vCPUs (AMD EPYC).", "r²SCAN single point with band energies (14 atoms, 5×5×5 k-mesh, bands at 47 k-points): 17 s on 4 vCPUs (Intel Xeon 6975P-C).", "Together these used 7.0 vCPU-minutes."]}}